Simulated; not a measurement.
{"property": "adsorption energy", "adsorbate": "W(CO)6", "adsorbate_name": "hexacarbonyltungsten", "adsorbate_formula": "C6O6W", "surface": "bare bixbyite Y₂O₃(111)", "series": ["Adsorption of compounds of W on bare bixbyite Y₂O₃(111), changing the ligands", "Adsorption of W(CO)6 on bare oxides, changing the oxide", "Adsorption of W(CO)6 on bixbyite Y₂O₃(111), changing how the surface is ended"], "definition": "The energy of the slab with one adsorbate, less those of the relaxed clean slab and the free adsorbate, so that a negative one means binding. It has no zero-point, thermal or spin–orbit term.", "method": "Plane-wave PAW DFT, with a dipole correction and Gaussian smearing of 0.01 eV, extrapolated to none. r²SCAN+rVV10 relaxed the slabs at a cutoff of 570 eV with the Γ point. rev-vdW-DF2, RPBE-D3, HSE06-D3 and ωB97M-V are self-consistent single points on those structures, at 510 eV (570 for ωB97M-V). D3 is the dftd3 library's, with zero damping for RPBE and Becke–Johnson damping for HSE06. The free adsorbate is in a box, at Γ, relaxed from a conformer that the learned potential OrbMol chose. The DFT code's cutoffs are the middle of a smooth edge, and its single points have its search for lower electronic states. The slab's runs have no spin, and that with the adsorbate was tested for a magnetic state.", "slab": "The slab was cut from the bulk crystal, with 3 trilayers, of which the lowest is held. Its back is bare and relaxed. Its cell has 72 O and 48 Y, and one adsorbate on one side, which is 0.52 per nm².", "search": "The learned potential PET-MAD with D3 and another learned potential proposed poses from 240 starts and 64 further moves. DFT took a few steps in 10 trials, and went on to relax 2. The search was for the whole molecule, and didn't look for its reactions, whose products may lie much lower. Starts were put in contact, so a barrier may lie between the gas and a structure here.", "known_errors": "Against 25 measured energies of small molecules on bare MgO, TiO₂ and ZnO, r²SCAN+rVV10 passed our check. It missed them by 0.12 eV on average (20% of their mean), always binding too strongly, and changes between like cases by 0.08 eV (23%). The other methods' errors in the energies were 9% in rev-vdW-DF2, 17% in RPBE-D3, 24% in HSE06-D3 and 19% in ωB97M-V. None of those adsorbates had W, so this case counts as unchecked. In 76 adsorptions of molecules on silicon and, less often, its oxide and nitride, mostly weak ones, the mean differences from our values corrected to CCSD(T) were 8% (0.05 eV) for r²SCAN+rVV10, 10% for rev-vdW-DF2, 12% for ωB97M-V, 15% for RPBE-D3 and 17% for HSE06-D3. In 70 random cases, two searches that were at least as thorough as this one differed by over 0.05 eV in five (by up to 1.2 eV, or about 50%), and in a sixth only one of them found a minimum with the molecule whole. So a lower structure is missed in a few per cent or more. In 25 cases, 1.3 to 2 times the area moved the energy by 0.02 eV on average (1%), and 0.19 at most. In 27 cases on nine crystalline faces, a slab half as thick again moved it by 0.01 eV on average (1%) and 0.08 at most, but on rutile TiO₂(110) the thickness moved it by up to 0.3 eV (12%).", "adsorption_energy_eV": {"r²SCAN+rVV10": -2.13, "rev-vdW-DF2": -1.73, "RPBE-D3": -1.31, "HSE06-D3": -2.28, "ωB97M-V": -2.06}, "agreement": "The 5 functionals agree on the sign. They span 0.97 eV, or 46% of r²SCAN+rVV10's value.", "log10_of_the_desorption_rate_per_s": {"about": "Only an estimate, which takes the binding energy for the barrier. Its prefactor of 1e16 per second is assumed, and could be off by two or three powers of ten. Each 0.1 eV of error in the energy is about another, and r²SCAN+rVV10 mostly binds too strongly, so the true rate is probably higher, and may lie outside the range. A reaction may come first.", "150 °C": {"r²SCAN+rVV10": -9, "range_over_the_functionals": [-11, 0]}, "300 °C": {"r²SCAN+rVV10": -3, "range_over_the_functionals": [-4, 4]}}, "in_r²SCAN+rVV10": {"geometry": {"about": "A bond here is a distance within 0.4 Å of the sum of two covalent radii, or 0.3 Å with H.", "binding": "2 of its O are each bonded to 1 Y of the surface; 1 of its C is bonded to 1 O of the surface; 1 of its O is bonded to 2 Y of the surface.", "bonds_to_the_surface": {"adsorbate O (which had bonds to 1 C) to surface Y (which had bonds to 5 O)": {"ang": [2.37, 2.75, 2.75, 2.78], "bond_index_ICOBI": [0.31, 0.11, 0.13, 0.11]}, "adsorbate C (which had bonds to 1 O and 1 W) to surface O (which had bonds to 3 Y)": {"ang": [1.35], "bond_index_ICOBI": [1.14]}}, "height_of_its_lowest_O_over_the_outermost_O_ang": 0.83, "its_most_changed_bonds_free_and_adsorbed_ang": {"W–C": [[2.048, 2.251], [2.048, 1.965], [2.048, 1.992], [2.048, 2.096]], "C–O": [[1.142, 1.252], [1.142, 1.183], [1.142, 1.171], [1.142, 1.136]]}, "angles_free_and_adsorbed_deg": {"at its bonded C": [[179.9], [122.1]]}, "largest_move_in_the_slab_but_for_H_ang": {"O": 0.37}, "shortest_distance_to_its_periodic_images_ang": 9.57}, "parts_of_the_energy_eV": {"straining_the_slab": 1.33, "straining_the_adsorbate": 2.01, "joining_the_two_in_those_shapes": -5.47}, "rVV10's_term_within_the_whole_eV": -0.59, "bader_charges_e": {"net_on_the_adsorbate's_atoms": -0.36, "at_its_closest_bonds_before_and_after": {"adsorbate C (which had bonds to 1 O and 1 W)": [0.9, 1.2], "surface O (which had bonds to 3 Y)": [-1.46, -1.35], "adsorbate O (which had bonds to 1 C)": [-1.17, -1.29], "surface Y (which had bonds to 5 O)": [2.19, 2.21]}}, "dipole_of_the_free_adsorbate_debye": 0.0, "shift_of_the_vacuum_level_on_adsorption_eV": 0.33, "other_relaxed_structures": [{"binding": "1 of its O is bonded to 3 Y of the surface; 1 of its C is bonded to 1 O and 1 Y of the surface; 2 of its O are each bonded to 1 Y of the surface; 1 of its C is bonded to 1 Y of the surface. Within the slab 2 Y–O bonds opened.", "closest_bonds": ["adsorbate O (which had bonds to 1 C) to surface Y (which had bonds to 5 O), 2.38 Å", "adsorbate C (which had bonds to 1 O and 1 W) to surface O (which had bonds to 3 Y), 1.26 Å"], "energy_from_the_same_zero_eV": -1.9}], "structure": {"about": "In Å, from the slab's nearest atom, with z along the outward normal.", "cell_ang": [[14.966, 0.0, 0.0], [-7.483, 12.961, 0.0], [0.0, 0.0, 29.0]], "adsorbate": ["W 1.78 1.04 2.42", "C -0.03 0.77 1.10", "O -1.10 1.38 1.32", "C 2.24 2.79 1.58", "O 2.54 3.78 1.04", "C 3.28 0.25 1.41", "O 4.27 -0.16 0.92", "C 0.41 1.93 3.73", "O -0.28 2.44 4.47", "C 1.20 -0.87 3.02", "O 0.86 -1.92 3.30", "C 3.15 1.28 3.89", "O 3.93 1.42 4.72"], "nearest_atoms_of_the_slab": ["O 0.00 0.00 0.00", "Y -1.93 1.28 -0.91", "Y 3.86 -2.30 -0.76", "Y 4.13 4.34 -1.13", "Y 5.78 1.28 -0.92", "O 5.38 -0.86 -1.64", "Y 1.75 1.17 -1.17", "O 2.28 5.58 -1.35", "O 0.02 2.61 -1.31", "O 3.65 2.13 -1.36", "O 2.26 -0.90 -1.67", "O -3.66 0.02 -0.42", "Y 0.13 4.87 -1.14", "O 1.98 -3.11 0.10", "Y 0.38 -2.16 -0.98", "O 5.79 -3.25 -0.22", "O 7.71 0.32 -0.37", "O 5.97 3.38 -0.39"]}}, "orbital_levels_from_the_vacuum_eV": {"about": "A thin slab's edges differ from a thick crystal's, and may be those of either face. An empty level within 1.2 eV of the vacuum is left out.", "r²SCAN+rVV10": {"clean_slab_over_the_whole_zone": {"highest_filled": -5.7, "lowest_empty": -2.19}, "free_adsorbate": {"highest_filled": -6.6, "lowest_empty": -2.74}, "with_the_adsorbate_on_the_mesh": {"highest_filled": -6.03, "lowest_empty": -3.13, "shares_of_those_on_the_adsorbate": [0.0, 0.95]}}, "HSE06": {"clean_slab_over_the_whole_zone": {"highest_filled": -6.37, "lowest_empty": -1.99}, "free_adsorbate": {"highest_filled": -6.92, "lowest_empty": -2.38}, "with_the_adsorbate_on_the_mesh": {"highest_filled": -6.67, "lowest_empty": -2.78, "shares_of_those_on_the_adsorbate": [0.84, 0.95]}}}, "runs_below": "They are those on the slab with its adsorbate, and any that ran out of memory. The references' had like inputs, and are left out with their warnings. The first steps were stopped after six on purpose, which the DFT code can call a failure.", "run_times": ["relaxations with a learned potential, and not DFT (133 atoms): 49 s on one shared H100.", "search for poses with the learned potential PET-MAD-S 1.6.0 and D3 (133 atoms): 1,345 s on 16 vCPUs (Intel Xeon).", "r²SCAN+rVV10 first steps from several poses in the DFT code, 3 runs (133 atoms): 371 to 640 s each on 8 vCPUs (AMD EPYC).", "r²SCAN+rVV10 relaxation, 2 runs (133 atoms): 146 to 396 s each on 8 vCPUs (AMD EPYC, Intel Xeon).", "r²SCAN+rVV10 single point, 2 runs (133 atoms): 212 to 358 s each on 16 vCPUs (Intel Xeon).", "rev-vdW-DF2 and RPBE single points (133 atoms): 136 s on 8 vCPUs (Intel Xeon).", "HSE06 single point (133 atoms): 1,538 s on 8 vCPUs (Intel Xeon).", "run in the DFT code that needed more memory: 1,231 s on 8 vCPUs (Intel Xeon).", "ωB97M-V single point (133 atoms): 2,230 s on 16 vCPUs (Intel Xeon)."]}